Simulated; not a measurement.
{"formula": "MoCr2Ga", "space_group": "P4_2/mmc", "property": "magnetic ground state among collinear orders", "method": {"name": "r²SCAN", "program": "dft", "known_error": "On metals of V to Ni other than oxides and halides in our tests, it told rightly whether a magnet has a net moment or is an antiferromagnet in 82 of 96, made strong magnets' net moments 14% too large on average, and gave moments to 13 of 22 that have no magnetic order. Its competing phases and elements may have used any of our builds. Put on one zero, their energies agreed within 0.13 meV per atom in nine of ten, but about one magnetic run in fifty ended in another state."}, "notes": ["The moments are spins alone, and a site's is that within a sphere whose radius is about 0.4 of its atom's shortest bond.", "r²SCAN puts the magnetic metals Cr, Fe and Co too low in energy beside many of their compounds, so one that has been made can seem unstable, most of all where that element is among its competing phases.", "Plain r²SCAN's moments in the antiferromagnetic metals that we tested were about right where the measured ones are large, but 1 to 2 μB too high where those are about 2 μB or less. Plain r²SCAN also gives moments, small or large, to many metals that have no magnetic order."], "caution": "Some of these results are doubtful; see the notes after them.", "structure": {"cell": {"a": 4.798, "c": 4.864}, "sites": [["Mo", "2e", 0, 0, 0.25], ["Cr", "4k", 0.2521, 0.5, 0.5], ["Ga", "2c", 0, 0.5, 0]], "relaxed_in": "r²SCAN", "starting_structure": "a calculated one from the Open Quantum Materials Database"}, "values": {"magnetic_order": "antiferromagnetic", "kind_of_order_is_decided_in_this_method": true, "net_moment_μB_per_formula_unit": 0.0, "site_moments_μB": {"Cr": [2.43, -2.43]}, "list_of_orders": [{"order": "the ground state's order (spins opposed in all of the Cr–Cr pairs at 2.38 Å, all at 2.42 Å and half at 2.96 Å)", "energy_meV_per_magnetic_atom": -302}, {"order": "spins opposed in none of the Cr–Cr pairs at 2.38 Å, all at 2.42 Å and all at 2.96 Å", "energy_meV_per_magnetic_atom": -117}, {"order": "spins opposed in all of the Cr–Cr pairs at 2.38 Å, none at 2.42 Å and half at 2.96 Å", "energy_meV_per_magnetic_atom": -88}, {"order": "spins opposed in none of the Cr–Cr pairs at 2.38 Å, none at 2.42 Å and all at 2.96 Å (1.1 μB on Cr)", "energy_meV_per_magnetic_atom": -18.6}, {"order": "parallel spins (0.1 μB on Cr)", "energy_meV_per_magnetic_atom": 0}]}, "ground_state": {"method": "r²SCAN", "program": "dft", "energy_above_hull_meV_per_atom": 123}, "notes_on_the_results": {"notes": ["By their coarse meshes of k-points, the list's energies can be several meV off.", "Spins are opposed in all of the Cr–Cr pairs at 2.38 Å and in all at 2.42 Å. The spins form alternating (110) layers, 1.7 Å apart.", "This is the lowest state found from 24 collinear starts. The list's distances and energies, per Cr, are from rougher runs with fewer k-points, on one structure close to the final one. With the two compared states relaxed and with the full k-points, this state lies 210 meV per Cr below the state without moments.", "In its magnetic order, a distortion strains the crystal by up to 0.4%, which is averaged out in the structure that is given."]}}